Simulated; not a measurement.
{"formula": "SrLa2Te4", "space_group": "Cmcm", "property": "relaxed structure and formation energy", "method": {"name": "r²SCAN+rVV10", "program": "dft"}, "notes": ["A learned potential took the relaxation's first steps, and DFT finished it. No distortion of lower symmetry was looked for, except any that an order of spins or orbitals brings, so the crystal may be unstable against one.", "The values with spin–orbit coupling rest on a further run, with no atom moved. All the others leave it out.", "The hull is built from a list of measured and predicted phases of these elements, in the same method. Most of those were relaxed by a learned potential and then loosely by DFT, which in a few left the potential's cell as it was.", "A label such as Te1 counts that element's sites, in the structure's order.", "The formation energy is relative to fcc Sr (ferromagnetic in r²SCAN+rVV10, unlike the real metal; the moments lower that metal by about 8 meV per Sr atom), double hcp La and trigonal Te.", "Without spin–orbit coupling, a narrow gap in r²SCAN+rVV10 of a compound of Sb, Te, Hg or Tl can be too wide as well as too narrow.", "With spin–orbit coupling a gap in r²SCAN+rVV10 is usually too narrow, so it needn't be nearer the real one than the gap without."], "values": {"formation_energy_eV_per_atom": -1.855, "energy_above_hull_meV_per_atom": 75, "cohesive_energy_eV_per_atom": 4.77, "band_gap_eV": 1.08, "gap_is_direct": false, "least_direct_gap_eV": 1.32, "density_g_per_cm3": 5.46, "volume_Å3_per_atom": 38.07, "magnetic_order": "none", "formation_energy_with_spin_orbit_eV_per_atom": -1.849, "band_gap_with_spin_orbit_eV": 0.9, "least_direct_gap_with_spin_orbit_eV": 1.21, "dimensions_of_bonding": 3, "is_polar": false, "nearest_neighbours_Å": {"La–Te": 3.13, "Sr–Te": 3.27}, "neighbours": {"Sr": "6 Te (2 at 3.27 and 4 at 3.47 Å) [SrTe₆ trigonal prism]", "La": "6 Te at 3.13 to 3.26 Å [LaTe₆ octahedron, angles 87 to 94°]", "Te1": "4 La at 3.24 Å", "Te2": "2 La at 3.13 Å and 2 Sr at 3.27 Å", "Te3": "3 La (2 at 3.20 and 1 at 3.26 Å) and 2 Sr at 3.47 Å"}, "lowest_mixture_of_other_formulas": [{"formula": "La2Te3", "space_group": "Pnma", "share_of_atoms": 0.714, "formation_energy_eV_per_atom": -1.885, "structure_is_by_analogy": true}, {"formula": "SrTe", "space_group": "Fm-3m", "share_of_atoms": 0.286, "formation_energy_eV_per_atom": -2.04, "structure_is_from": "the Materials Project"}], "energy_above_that_mixture_meV_per_atom": 74}, "structure": {"cell": {"a": 4.563, "b": 15.027, "c": 15.546}, "sites": [["Sr", "4c", 0, 0.1147, 0.25], ["La", "8f", 0, 0.3655, 0.0701], ["Te", "4a", 0, 0, 0], ["Te", "4c", 0, 0.4587, 0.25], ["Te", "8f", 0, 0.2745, 0.6204]], "relaxed_in": "r²SCAN+rVV10", "before_relaxation": {"source": "a calculated one from the Alexandria database", "space_group": "Cmcm", "cell": {"a": 4.588, "b": 15.107, "c": 15.625}, "sites": [["Sr", "4c", 0, 0.1142, 0.25], ["La", "8f", 0, 0.3658, 0.07], ["Te", "4a", 0, 0, 0], ["Te", "4c", 0, 0.4586, 0.25], ["Te", "8f", 0, 0.2737, 0.6199]]}}, "notes_on_the_results": {"notes": ["Through its 6 Te, Sr shares faces with 2 Sr, edges with 2 La, and corners with 12 La. Through its 6 Te, La shares edges with 1 Sr and 5 La, and corners with 6 Sr and 3 La (La–Te–La 127 to 180°).", "The crystal lies 75 meV per atom above another structure of this formula, one built by analogy in space group I-42d. That structure has a formation energy of −1.930 eV per atom and 33.1 Å³ per atom, and is listed with 14 atoms in its primitive cell. On its own mesh of k-points, that structure's gap is 1.6 eV in r²SCAN+rVV10.", "No moments survive from a start with parallel spins.", "The band gap is indirect, from Γ to the zone-boundary point k = (0, 1, 0). The least direct gap lies at a point near k = (0, 0.82, 0). Here k is in the reciprocal axes of the conventional cell."], "on_the_method": {"known_error": "On compounds with a large volume per atom in our tests, it missed measured formation enthalpies by 0.06 eV per atom and volumes by 1.7% on average. Its competing phases and elements may have used any of our builds. Put on one zero, their energies agreed within 0.13 meV per atom in nine of ten, but about one magnetic run in fifty ended in another state."}}, "run_times": {"relaxation_and_ground_state": ["The learned potential PET-MAD, first guess at the structure, which DFT may not use (14 atoms): 10 s on 4 vCPUs (AMD EPYC).", "r²SCAN+rVV10 single point, 2 runs (14 atoms): 12 s (12 k-points) and 29 s (24 k-points, spin-polarised) on 4 vCPUs (AMD EPYC).", "r²SCAN+rVV10 relaxation, 2 runs (14 atoms): 13 s (80 k-points, 2 steps) and 17 s (24 k-points, 6 steps) on 16 vCPUs (AMD EPYC).", "r²SCAN+rVV10 single point with band energies (14 atoms, 24 k-points, bands at 28 k-points): 13 s on 16 vCPUs (AMD EPYC).", "r²SCAN+rVV10 single point with band energies, 2 runs (14 atoms, 24 k-points): 22 s (bands at 8 k-points) and 22 s (bands at 7 k-points) on 4 vCPUs (AMD EPYC).", "r²SCAN+rVV10+SOC single point with band energies, 2 runs (14 atoms, 12 k-points): 23 s (bands at 11 k-points) and 27 s (with a search for the band edges over many further k-points) on 16 vCPUs (AMD EPYC).", "Together these used 31 vCPU-minutes."]}}